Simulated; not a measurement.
{"formula": "NaCdP", "space_group": "Pnma", "property": "relaxed structure and formation energy", "method": {"name": "r²SCAN", "program": "our DFT code", "known_error": "On compounds other than oxides and halides in our tests, it missed measured formation enthalpies by 0.06 eV per atom and volumes by 1.6% on average. Its competing phases and elements may have used any of our builds. Put on one zero, their energies agreed within 0.13 meV per atom in nine of ten, but about one magnetic run in fifty ended in another state."}, "notes": ["A learned potential took the relaxation's first steps, and DFT finished it. No distortion of lower symmetry was looked for, except any that an order of spins or orbitals brings, so the crystal may be unstable against one.", "The hull is built from a list of measured and predicted phases of these elements, in the same method. Most of those were relaxed by a learned potential and then loosely by DFT, which in a few left the potential's cell as it was.", "The formation energy is relative to bcc Na, hcp Cd and black P (measured enthalpies usually start from red P or else from white P, which lies higher)."], "caution": "Some of these results are doubtful; see the notes after them.", "structure": {"cell": {"a": 7.385, "b": 4.344, "c": 7.816}, "sites": [["Na", "4c", 0.0175, 0.25, 0.1734], ["Cd", "4c", 0.1535, 0.25, 0.5761], ["P", "4c", 0.2811, 0.25, 0.8919]], "relaxed_in": "r²SCAN", "before_relaxation": {"source": "a calculated one from the Open Quantum Materials Database", "space_group": "Pnma", "cell": {"a": 7.408, "b": 4.364, "c": 7.844}, "sites": [["Na", "4c", 0.0185, 0.25, 0.1722], ["Cd", "4c", 0.1528, 0.25, 0.5759], ["P", "4c", 0.2813, 0.25, 0.8917]]}}, "values": {"formation_energy_eV_per_atom": -0.456, "energy_above_hull_meV_per_atom": 0, "cohesive_energy_eV_per_atom": 2.3, "band_gap_eV": 0.65, "gap_is_direct": true, "least_direct_gap_eV": 0.65, "density_g_per_cm3": 4.41, "volume_Å3_per_atom": 20.89, "magnetic_order": "none", "dimensions_of_bonding": 3, "is_polar": false, "nearest_neighbours_Å": {"Cd–P": 2.64, "Na–P": 2.94}, "neighbours": {"Na": "5 P (1 at 2.94 and 4 at 3.14 Å) and 6 Cd at 3.19 to 3.35 Å", "Cd": "4 P (1 at 2.64, 2 at 2.65 and 1 at 2.76 Å), 6 Na at 3.19 to 3.35 Å and 2 Cd at 3.36 Å [CdP₄ tetrahedron, angles 103 to 116°]", "P": "4 Cd (1 at 2.64, 2 at 2.65 and 1 at 2.76 Å) and 5 Na (1 at 2.94 and 4 at 3.14 Å)"}, "shortest_distances_of_other_pairs_Å": {"Na–Na": 3.48}, "lowest_mixture_of_other_formulas": [{"formula": "NaCd4P3", "space_group": "R-3m", "share_of_atoms": 0.533, "formation_energy_eV_per_atom": -0.27, "structure_is_by_analogy": true}, {"formula": "Na4CdP2", "space_group": "R-3m", "share_of_atoms": 0.467, "formation_energy_eV_per_atom": -0.462, "structure_is_from": "the Materials Project"}], "energy_above_that_mixture_meV_per_atom": -96}, "notes_on_the_results": {"notes": ["With a gap as narrow as this crystal's, r²SCAN can put the wrong valley lowest, as it does in Ge.", "Through its 5 P, Na shares edges with 6 Na and 6 Cd, and corners with 8 Na (Na–P–Na 136°) and 8 Cd. Through its 4 P, Cd shares edges with 6 Na and 2 Cd, and corners with 8 Na and 8 Cd (Cd–P–Cd 110 to 125°).", "An estimate puts this formula's other structure higher. It rests on a stored DFT result in ABINIT's r²SCAN, shifted by a fit to the scale of our DFT code's r²SCAN. Only the shift depends on a structure that a learned potential relaxed. The nearest is in space group P4/nmm, and is estimated to lie about 40 meV per atom higher.", "The relaxed crystal is itself among the listed phases, one built by analogy with a form of NaCdAs.", "No moments survive from a start with parallel spins.", "The band gap is direct, at Γ.", "At its size, the gap in r²SCAN is typically 20 to 40% too narrow, by our tests, and can be under half the real one."]}, "run_times": {"relaxation_and_ground_state": ["The learned potential PET-MAD, first guess at the structure, which DFT may not use (12 atoms): 10 s on 4 vCPUs (Intel Xeon).", "Our DFT code, r²SCAN single point, 3 runs (12 atoms): from 19 s (192 k-points) to 20 s (54 k-points, spin-polarised) on 4 vCPUs (Intel Xeon), summing to 58 s.", "Our DFT code, r²SCAN relaxation (12 atoms, 72 k-points, 5 steps): 24 s on 4 vCPUs (Intel Xeon).", "Our DFT code, r²SCAN single point with band energies (12 atoms, 90 k-points, bands at 120 k-points): 17 s on 16 vCPUs (Intel Xeon).", "Our DFT code, r²SCAN single point with band energies (12 atoms, 90 k-points, bands at 4 k-points): 20 s on 4 vCPUs (Intel Xeon).", "Together these used 12 vCPU-minutes."]}}